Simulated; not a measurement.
{"formula": "Hf2Rh5Ir", "space_group": "Pbam", "property": "Mössbauer parameters", "of": {"nucleus": "193Ir"}, "method": {"name": "r²SCAN", "program": "dft", "known_error": "These runs use's own PAW data, which differ from the ground state's."}, "notes": ["Spin–orbit coupling is left out, which can move the gradients at and beside Hf and Ir. In our tests it moved some heavy elements' by next to nothing, and Bi's in Bi₂Se₃ by over half."], "values": {"sites": {"Ir": {"isomer_shift_mm_per_s": 0.95, "quadrupole_splitting_mm_per_s": -1.12, "Vzz_1e21_V_per_m2": -7.25, "asymmetry": 0.09, "Vzz_axis": "at 45° to its shortest bond (to Rh)"}}}, "structure": {"cell": {"a": 5.543, "b": 11.088, "c": 3.922}, "sites": [["Hf", "4g", 0.2484, 0.1256, 0], ["Rh", "2b", 0, 0, 0.5], ["Rh", "4g", 0.2489, 0.3759, 0], ["Rh", "4h", 0.0015, 0.7489, 0.5], ["Ir", "2d", 0, 0.5, 0.5]], "relaxed_in": "r²SCAN", "starting_structure": "a guess, made by putting other elements into another crystal's structure, and relaxing or resizing it with learned potentials"}, "ground_state": {"method": "r²SCAN", "program": "dft", "energy_above_hull_meV_per_atom": 0, "magnetic_order": "none"}, "notes_on_the_results": {"notes": ["The parameters are for atoms at rest. Velocities are for the γ ray of 73 keV. The splitting has the sign of eQVzz, for the ground level's tabulated quadrupole moment Q of +751 mb (Stone, IAEA, INDC(NDS)-0833, 2021).", "At Ir, a coarser mesh of k-points changes the quadrupole splitting by 0.07 mm/s.", "By Löwdin's projections in the DFT code, Ir's d orbitals hold 7.92 electrons, and dxy + dx²−y² − (dxz + dyz)/2 − dz² is +0.07, with z along the axis of Vzz. These counts move charge from anions to cations, so they compare only between sites with like neighbours, and to about 0.03 electron. A positive imbalance makes Vzz more positive, but uneven p orbitals, which aren't counted, often outweigh it.", "The isomer shift is against Ir metal, from the density at the nucleus by a straight line that is fitted to the measured shifts of 7 sites. So few sites make the known error itself unsure, and five of them are complex ions, which we calculated in salts of our own choice."]}, "run_times": {"this_property": ["r²SCAN single point with electric field gradients (16 atoms, 800 k-points): 4.4 min on 4 vCPUs (Intel Xeon).", "r²SCAN single point with electric field gradients on a coarser k-mesh as a check (16 atoms, 378 k-points): 81 s on 4 vCPUs (Intel Xeon).", "r²SCAN single point (16 atoms, 378 k-points): 52 s on 16 vCPUs (Intel Xeon).", "Together these used 37 vCPU-minutes."]}}